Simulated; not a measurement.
{"formula": "FeCoSn2", "space_group": "P2/m", "property": "surface energy and work function", "of": {"face": "(1 0 0)", "termination": "half a plane of Fe, with Co at 1.16 Å beneath it as cut"}, "method": {"name": "r²SCAN on a slab", "program": "dft", "known_error": "In our r²SCAN tests on four faces of Fe and Ni, work functions were 0.25 to 1.0 eV too low, and Fe's mean surface energy matched measurement; other magnets' are untested."}, "notes": ["The surface stress is rough: in our test on one face of a metal, it went from 0.8 to 1.9 N/m with the mesh and the thickness.", "The moments are sizes, for each element's outermost atoms, however deep those lie. Each is within a sphere whose radius is about 0.4 of its atom's shortest bond, so a change in that bond at the face changes the value by that alone.", "The cut leaves half of one plane on each side, and a face that ends in a whole plane can have very different values.", "The cut breaks 14.6 Fe–Sn (2.67 to 2.78 Å), 7.3 Fe–Co (2.54 to 2.71 Å), 4.9 Co–Sn (2.57 Å), 4.9 Sn–Sn (3.09 to 3.12 Å) and 2.4 Fe–Fe (2.59 Å) bonds per nm², for the two new faces together.", "The slab is bare and stoichiometric. A learned potential (PET-OMat) chose its cut and starting positions, from which r²SCAN relaxed it. A reconstruction may have been missed, and no other thickness was tried.", "The values leave out spin–orbit coupling.", "The remaining notes are on the crystal's structure and ground state.", "r²SCAN puts the magnetic metals Cr, Fe and Co too low in energy beside many of their compounds, so one that has been made can seem unstable, most of all where that element is among its competing phases. r²SCAN puts grey tin, the reference for Sn, about 0.1 eV per atom too far below white tin, the metal (against the real difference in Mehl et al., arXiv:2010.07168). So a metal's formation energy can be about 0.1 eV too high for each Sn atom, as our fit to measured intermetallics also finds, with a wide scatter. That changes its energy above the hull only where elemental Sn is a competing phase.", "r²SCAN can give a metal moments that are too large, or that the real one lacks, and can choose the wrong order."], "caution": "Some of these results are doubtful; see the notes after them.", "structure": {"cell": {"a": 5.176, "b": 4.36, "c": 9.415, "beta": 92.11}, "sites": [["Fe", "1a", 0, 0, 0], ["Fe", "1c", 0, 0, 0.5], ["Fe", "1d", 0.5, 0, 0], ["Co", "1g", 0.5, 0, 0.5], ["Co", "2m", 0.225, 0, 0.7443], ["Sn", "2m", 0.2703, 0, 0.2501], ["Sn", "2n", 0.2444, 0.5, 0.9079], ["Sn", "2n", 0.2599, 0.5, 0.586]], "relaxed_in": "r²SCAN", "starting_structure": "a calculated one from the Materials Project", "slab": {"atoms": 48, "thickness_A": 10.3, "surface_cell": {"a": 8.72, "b": 9.41, "gamma": 90.0}}}, "values": {"surface_energy_J_per_m2": 1.2, "work_function_eV": 4.0, "tensile_surface_stress_averaged_over_directions_N_per_m": 1.4, "outer_atoms_move_out_from_slab_middle_A": {"Fe": -0.22}, "moment_within_spheres_of_topmost_atoms_μB": {"Fe": 2.9, "Co": {"least": 1.15, "greatest": 1.57}}, "their_moment_within_spheres_in_the_crystal_μB": {"Fe": 2.7, "Co": 1.22}}, "ground_state": {"method": "r²SCAN", "program": "dft", "energy_above_hull_meV_per_atom": 178, "magnetic_order": "antiferromagnetic"}, "notes_on_the_results": {"notes": ["The slab was started in the crystal's magnetic order, and no other was tried, but the spins of some Co atoms near a face turned over.", "Another cut of this face gives 1.21 J/m².", "The remaining notes are on the crystal's structure and ground state.", "Against the structure on which the magnetic orders were first compared, the lowest one's relaxation strains the crystal by up to 1.7% and shifts atoms by up to 0.09 Å."]}, "run_times": {"this_property": ["The learned potential PET-OMat, first guess at the structure, which DFT may not use (24 atoms): 13 s on 4 vCPUs (Intel Xeon).", "The learned potential PET-OMat, screening and relaxations of candidate slabs, 4 runs (at most 96 atoms): from 50 s (1 face) to 4.0 min (14 faces) on 16 vCPUs, summing to 8.2 min.", "r²SCAN relaxation in a fixed cell, 5 runs (spin-polarised, cell with vacuum): from 5.4 min (48 atoms, 35 k-points, 5 steps) to 38 min (72 atoms, 20 k-points, 11 steps) on 16 vCPUs, summing to 72 min.", "r²SCAN single point, 7 runs (spin-polarised): from 1.8 min (24 atoms, 525 k-points) to 15 min (72 atoms, 35 k-points, cell with vacuum) on 16 vCPUs, summing to 48 min.", "r²SCAN single point (24 atoms, 546 k-points, spin-polarised): 7 s on one H100 GPU.", "Together these used 34 vCPU-hours and 7 s of an H100.", "These runs were for 5 cuts of its faces together."]}}